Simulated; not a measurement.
{"material": "amorphous SiO₂/largely crystalline HfO₂ with an oxide layer of 50% Nb and 50% Tm, at 10.9×10¹⁴ cations/cm²", "family": "thinner and thicker dipole layers between amorphous silica and largely crystalline hafnia", "design": {"dopant": "Nb", "codopant": "Tm", "share": 50, "cations": 12}, "added_cations_1e14_per_cm2": {"Nb": 5.44, "Tm": 5.44}, "method": "Learned potentials made this structure. NEP89 quenched the two films, and PET-MAD relaxed them, and then, with every mass set to 25 u, melted the middle of the stack at 5000 K, held it at 3200 K for 4.5 ps, cooled it to 1400 K in 9 ps and then to 100 K, and relaxed it. r²SCAN in our DFT code at 500 eV (PAW, Γ point, dipole correction) then relaxed it for up to 12 steps, towards 0.12 eV/Å. Atoms tagged 0 stayed where the potentials put them, and those tagged 2 moved as one body. The undoped stacks' and crystalline oxides' values were calculated beforehand in our DFT code, with the same PAW files. A threshold shift is the vacuum step of a blank, which is the same stack with a layer of HfO₂, less this stack's. The learned potential is poor for open 4f shells, so it melted Lu in place of Tm, and only the DFT relaxation tells the two apart. There Tm is trivalent, with its 4f electrons held in the core, so their levels are left out of the gap. The blank's layer has as many cations as this one. What HSE06 adds to the blank is taken from a blank with eight. No cell was tested for whether bonds still join the silica to the hafnia.", "check_against_measurements": "At this dose the method failed its check. With La, Al and Y, mean shifts from the blank were 0.37 V off, where predicting no shift gives 0.29, though the three came out in the measured order. From the stack with no layer, which wasn't the check's zero, they were 0.20 V off. The measured values were interpolated or scaled from other doses, and the other elements and quantities are unchecked at this one. No measured shift was compared for Nb. No measured shift was compared for Tm.", "limits": "There is no silicon channel, gate metal or fixed charge, and the layer was put at the interface by hand. The potentials have no explicit long-range electrostatics. PET-MAD's energies favour large dipoles more than r²SCAN's do, so it probably exaggerates differences between layers. The slab's free faces can set its gap. The melt's height is fixed by an assumed volume for each oxide, which the added thickness mostly repeats.", "note": "This is one small glass. Its step scatters from glass to glass by 0.6 to 1.2 V, depending on the layer, so only the mean of many is a prediction. A state's shares are as our DFT code divides it among the atoms, and another division would give other shares.", "caution": "Some of these results are doubtful; see the notes after them.", "zero_of_the_shifts": "The blank only adds HfO₂ to HfO₂, which should shift nothing, yet its vacuum step lies 0.41 ± 0.05 V from that of the stack with no layer, for an unknown cause. So the zero of these shifts is unsure by about that much, and those from the blank were mostly more negative than the measured ones. This layer's mean shift is negative from the blank and positive from the stack with no layer, so the calculation doesn't show which way it moves a threshold.", "threshold_shift_of_all_cells_V": {"mean": -0.107, "standard_error": 0.078, "cells": 128, "mean_from_the_stack_with_no_layer": 0.303}, "r2SCAN": {"vacuum_step_hafnia_less_silica_eV": -1.033, "slab_gap_eV": 3.422, "highest_filled_state_shares": {"Si": 0.02, "O": 0.95, "Hf": 0.0, "Tm": 0.01, "Nb": 0.02}, "lowest_empty_state_shares": {"Si": 0.01, "O": 0.34, "Hf": 0.02, "Tm": 0.02, "Nb": 0.61}, "threshold_shift_V": -0.551, "largest_force_left_eV_per_angstrom": 0.501, "dopants": {"Nb": {"effective_coordination_number": 4.2, "oxygen_bond_angstrom": 1.901, "share_of_its_oxygens_on_Si": 0.29, "share_of_its_oxygens_on_Hf": 0.36}, "Tm": {"effective_coordination_number": 5.5, "oxygen_bond_angstrom": 2.214, "share_of_its_oxygens_on_Si": 0.31, "share_of_its_oxygens_on_Hf": 0.38}}, "Si_O_Si_bridges": 40, "oxygens_on_one_Si": 16, "O_O_bonds": 0}, "structure_from_the_learned_potentials": {"cell_angstrom": [10.5, 10.5, 31.0], "elements": "Si Si O O O O O Si O O Si O O O Si O O O Si O O Si Si O O O O Si O O O O Si O Si O Si O Si O O O O O Si O Si Si Si O O Si Si O O O O O O Si O O O O O Si O Si Si O Si O O O O Hf O Hf Hf Hf O O O O O O Hf Hf Hf O O O Hf Hf Hf O O O O O Hf O O O O Hf Hf O O Hf O Hf O O O Hf Hf O O O Hf Hf O O Hf O Hf Hf O Hf O Hf O O O O O O O O O O O O Tm O O O O Nb O O Tm O O O Nb O Nb Tm Tm O O O O O O Nb O Nb O O Tm Nb O O Tm O O O", "tags": "000111010100000011001001000110110001111011011111100000000101101100010110222122122112112112122112112122221111222212121212121111222122111111112222111111111111111111111111111111111111", "positions_angstrom": [[7.484, 8.54, 6.251], [7.099, 0.85, 6.239], [1.597, 6.34, 5.908], [5.048, 0.002, 11.876], [6.317, 6.521, 13.882], [8.649, 10.38, 11.395], [4.735, 9.194, 8.917], [1.621, 8.001, 11.178], [6.748, 2.186, 5.373], [5.845, 2.546, 11.194], [2.865, 2.581, 6.376], [6.34, 3.605, 7.483], [8.898, 7.745, 6.297], [1.711, 3.65, 5.939], [1.023, 4.974, 6.55], [5.766, 0.5, 7.139], [9.614, 2.59, 11.431], [3.757, 6.261, 14.393], [5.43, 6.338, 6.014], [4.28, 2.982, 5.735], [1.112, 0.214, 19.12], [6.027, 9.98, 8.389], [9.657, 0.68, 8.069], [10.123, 4.615, 9.933], [5.428, 6.012, 7.629], [2.886, 7.628, 7.865], [1.308, 4.886, 8.152], [1.964, 0.191, 17.674], [1.328, 6.564, 10.461], [9.919, 5.189, 6.358], [6.388, 0.438, 9.661], [4.978, 8.814, 14.1], [6.574, 5.019, 8.266], [10.076, 2.051, 8.864], [5.82, 3.424, 5.942], [1.574, 2.79, 10.269], [5.305, 1.089, 10.698], [8.233, 0.632, 15.348], [9.057, 3.224, 12.855], [6.456, 7.503, 5.584], [3.815, 1.347, 10.094], [9.266, 4.926, 21.149], [7.07, 8.876, 7.799], [5.259, 4.298, 14.936], [5.324, 4.071, 10.895], [6.366, 4.82, 9.871], [5.024, 5.499, 13.797], [7.351, 1.945, 15.072], [9.309, 9.127, 10.539], [3.097, 2.569, 7.975], [2.08, 8.963, 5.779], [1.762, 10.338, 6.61], [2.645, 7.499, 6.26], [8.332, 1.097, 7.259], [2.472, 10.2, 8.053], [7.482, 9.965, 5.439], [10.321, 6.966, 8.309], [2.735, 8.806, 10.311], [4.007, 6.961, 5.571], [0.532, 5.801, 9.268], [2.448, 8.035, 12.576], [2.395, 1.121, 5.855], [9.446, 9.883, 9.075], [3.907, 3.956, 10.104], [0.201, 0.15, 6.939], [9.241, 6.435, 7.187], [7.943, 5.784, 7.879], [10.46, 3.012, 10.115], [3.154, 8.936, 8.787], [8.546, 7.781, 10.972], [3.038, 2.684, 9.579], [5.884, 4.93, 5.286], [5.655, 4.162, 23.697], [5.657, 7.663, 23.69], [8.183, 0.669, 23.891], [6.0, 7.783, 21.515], [8.18, 7.667, 23.888], [4.398, 0.662, 25.274], [7.103, 4.495, 17.174], [9.648, 4.165, 25.286], [2.928, 7.66, 23.881], [3.071, 0.834, 20.654], [6.94, 6.007, 22.019], [0.408, 0.676, 23.693], [5.392, 4.015, 20.512], [7.803, 2.057, 13.385], [4.4, 4.161, 25.28], [2.055, 4.967, 18.228], [1.098, 0.639, 21.221], [5.688, 2.415, 25.654], [4.366, 6.439, 21.465], [0.404, 4.163, 23.703], [9.649, 7.666, 25.275], [0.463, 3.857, 21.324], [7.261, 4.202, 21.161], [3.249, 2.408, 25.709], [1.325, 5.378, 16.323], [7.417, 2.365, 21.998], [0.44, 9.417, 25.637], [9.586, 9.201, 17.752], [1.817, 9.413, 24.17], [0.406, 7.662, 23.693], [2.932, 0.666, 23.884], [3.25, 9.411, 25.695], [1.921, 5.703, 22.009], [8.364, 0.577, 21.256], [0.361, 8.671, 19.186], [0.409, 4.203, 19.307], [8.499, 5.921, 25.708], [9.652, 0.667, 25.278], [5.659, 0.673, 23.695], [1.813, 2.413, 24.183], [2.284, 8.178, 19.909], [5.688, 9.414, 25.642], [10.219, 5.86, 13.751], [7.065, 5.915, 24.18], [9.436, 5.659, 19.161], [8.18, 4.166, 23.9], [8.504, 7.174, 15.219], [3.25, 5.916, 25.706], [2.756, 7.672, 21.698], [7.067, 9.417, 24.178], [9.967, 2.011, 21.09], [9.992, 9.836, 20.869], [3.827, 4.369, 21.72], [1.71, 2.493, 22.109], [4.397, 7.66, 25.27], [1.812, 5.91, 24.182], [8.501, 9.416, 25.706], [7.707, 8.966, 18.642], [0.439, 5.918, 25.654], [7.064, 2.417, 24.185], [4.295, 2.456, 22.288], [7.137, 9.486, 22.006], [4.385, 9.066, 21.72], [5.66, 3.143, 17.574], [2.829, 3.977, 20.042], [2.994, 2.578, 14.803], [5.607, 1.053, 20.332], [7.836, 0.216, 19.432], [8.501, 2.415, 25.714], [5.688, 5.914, 25.646], [0.44, 2.412, 25.657], [2.929, 4.162, 23.897], [9.317, 9.196, 15.692], [5.067, 4.876, 12.285], [5.97, 8.188, 19.488], [1.794, 9.439, 22.146], [10.255, 10.344, 13.862], [4.587, 0.697, 21.751], [3.302, 6.471, 17.929], [3.178, 3.49, 17.367], [4.266, 2.416, 19.114], [7.65, 4.52, 19.148], [10.218, 2.893, 13.914], [1.092, 0.814, 16.478], [6.14, 7.767, 15.567], [4.58, 8.24, 16.482], [10.155, 6.134, 15.523], [8.332, 6.647, 12.875], [2.636, 7.178, 15.942], [3.496, 0.713, 17.876], [7.176, 8.941, 16.659], [6.286, 6.236, 16.64], [2.03, 9.033, 17.504], [8.839, 7.585, 19.609], [7.833, 3.287, 15.784], [8.569, 0.127, 13.221], [5.756, 1.66, 15.233], [3.802, 9.455, 12.904], [0.321, 8.934, 11.163], [8.242, 4.567, 12.651], [1.179, 1.494, 14.538], [4.387, 2.927, 15.866], [0.545, 7.798, 15.561], [0.617, 6.682, 18.673], [3.935, 8.436, 18.542], [7.82, 9.056, 13.719], [2.723, 0.107, 13.714], [9.061, 5.367, 17.14]]}, "structure_after_r2SCAN": {"cell_angstrom": [10.5, 10.5, 31.0], "elements": "Si Si O O O O O Si O O Si O O O Si O O O Si O O Si Si O O O O Si O O O O Si O Si O Si O Si O O O O O Si O Si Si Si O O Si Si O O O O O O Si O O O O O Si O Si Si O Si O O O O Hf O Hf Hf Hf O O O O O O Hf Hf Hf O O O Hf Hf Hf O O O O O Hf O O O O Hf Hf O O Hf O Hf O O O Hf Hf O O O Hf Hf O O Hf O Hf Hf O Hf O Hf O O O O O O O O O O O O Tm O O O O Nb O O Tm O O O Nb O Nb Tm Tm O O O O O O Nb O Nb O O Tm Nb O O Tm O O O", "tags": "000111010100000011001001000110110001111011011111100000000101101100010110222122122112112112122112112122221111222212121212121111222122111111112222111111111111111111111111111111111111", "positions_angstrom": [[7.484, 8.54, 6.251], [7.099, 0.85, 6.239], [1.597, 6.34, 5.908], [5.192, -0.045, 11.807], [6.516, 6.701, 13.726], [8.558, 10.327, 11.351], [4.735, 9.194, 8.917], [1.576, 7.982, 11.164], [6.748, 2.186, 5.373], [5.926, 2.531, 11.171], [2.865, 2.581, 6.376], [6.34, 3.605, 7.483], [8.898, 7.745, 6.297], [1.711, 3.65, 5.939], [1.023, 4.974, 6.55], [5.766, 0.5, 7.139], [9.668, 2.545, 11.409], [3.956, 6.25, 14.254], [5.43, 6.338, 6.014], [4.28, 2.982, 5.735], [1.685, 0.555, 18.813], [6.027, 9.98, 8.389], [9.657, 0.68, 8.069], [10.14, 4.593, 9.93], [5.428, 6.012, 7.629], [2.886, 7.628, 7.865], [1.308, 4.886, 8.152], [2.425, 0.527, 17.304], [1.326, 6.555, 10.432], [9.919, 5.189, 6.358], [6.439, 0.458, 9.609], [4.598, 8.832, 14.007], [6.574, 5.019, 8.266], [10.076, 2.051, 8.864], [5.82, 3.424, 5.942], [1.616, 2.777, 10.257], [5.373, 1.085, 10.674], [8.576, 0.87, 15.305], [9.187, 3.341, 12.781], [6.456, 7.503, 5.584], [3.87, 1.335, 10.083], [9.761, 5.262, 20.867], [7.07, 8.876, 7.799], [5.608, 4.392, 14.884], [5.405, 4.062, 10.899], [6.414, 4.814, 9.854], [5.291, 5.565, 13.76], [7.648, 2.15, 15.094], [9.293, 9.14, 10.482], [3.097, 2.569, 7.975], [2.08, 8.963, 5.779], [1.762, 10.338, 6.61], [2.645, 7.499, 6.26], [8.332, 1.097, 7.259], [2.472, 10.2, 8.053], [7.482, 9.965, 5.439], [10.321, 6.966, 8.309], [2.762, 8.785, 10.337], [4.007, 6.961, 5.571], [0.52, 5.79, 9.258], [2.331, 8.008, 12.578], [2.395, 1.121, 5.855], [9.434, 9.887, 9.036], [3.966, 3.936, 10.131], [0.201, 0.15, 6.939], [9.241, 6.435, 7.187], [7.943, 5.784, 7.879], [10.503, 2.997, 10.099], [3.154, 8.936, 8.787], [8.569, 7.766, 10.841], [3.093, 2.678, 9.583], [5.884, 4.93, 5.286], [6.221, 4.588, 23.448], [6.224, 8.089, 23.442], [8.749, 1.095, 23.643], [6.567, 8.198, 21.283], [8.746, 8.093, 23.64], [4.965, 1.088, 25.026], [7.428, 4.773, 16.979], [10.214, 4.591, 25.038], [3.495, 8.085, 23.633], [3.618, 1.25, 20.338], [7.48, 6.419, 21.774], [0.974, 1.101, 23.444], [5.841, 4.435, 20.281], [7.942, 2.239, 13.363], [4.966, 4.586, 25.031], [2.439, 5.394, 17.927], [1.669, 1.047, 20.932], [6.255, 2.84, 25.406], [4.916, 6.887, 21.145], [0.97, 4.589, 23.455], [10.215, 8.092, 25.027], [0.993, 4.232, 21.0], [7.738, 4.61, 20.917], [3.815, 2.834, 25.46], [1.708, 5.742, 16.067], [7.96, 2.778, 21.745], [1.006, 9.843, 25.389], [10.117, 9.601, 17.618], [2.383, 9.839, 23.922], [0.973, 8.087, 23.444], [3.499, 1.092, 23.635], [3.816, 9.836, 25.447], [2.497, 6.165, 21.796], [8.917, 1.005, 21.012], [0.839, 9.029, 19.033], [0.824, 4.565, 18.983], [9.065, 6.347, 25.459], [10.218, 1.092, 25.029], [6.226, 1.099, 23.446], [2.379, 2.839, 23.934], [2.771, 8.514, 19.673], [6.254, 9.84, 25.393], [10.486, 6.008, 13.544], [7.631, 6.341, 23.931], [9.866, 6.026, 18.887], [8.746, 4.592, 23.652], [8.893, 7.544, 14.86], [3.816, 6.341, 25.457], [3.316, 8.112, 21.465], [7.633, 9.843, 23.93], [10.528, 2.398, 20.785], [10.546, 10.229, 20.638], [4.303, 4.826, 21.486], [2.237, 2.893, 21.853], [4.964, 8.086, 25.021], [2.378, 6.336, 23.934], [9.068, 9.842, 25.458], [8.232, 9.368, 18.473], [1.005, 6.343, 25.405], [7.631, 2.842, 23.936], [4.794, 2.88, 22.04], [7.704, 9.904, 21.761], [4.947, 9.498, 21.488], [6.032, 3.446, 17.444], [3.204, 4.418, 19.868], [3.27, 2.684, 14.657], [6.114, 1.507, 20.094], [8.361, 0.663, 19.214], [9.067, 2.841, 25.465], [6.254, 6.34, 25.398], [1.007, 2.838, 25.408], [3.495, 4.588, 23.649], [9.773, 9.529, 15.568], [5.262, 4.895, 12.262], [6.513, 8.572, 19.284], [2.37, 9.887, 21.893], [10.236, 10.497, 13.57], [5.132, 1.123, 21.515], [3.763, 6.81, 17.588], [3.565, 3.925, 17.183], [4.648, 2.868, 18.96], [8.063, 4.931, 18.917], [10.398, 3.145, 13.793], [1.366, 0.873, 16.121], [6.637, 8.082, 15.332], [5.184, 8.616, 16.316], [10.553, 6.436, 15.29], [8.533, 6.7, 12.746], [3.118, 7.629, 15.576], [3.826, 1.397, 17.309], [7.744, 9.134, 16.564], [6.743, 6.534, 16.372], [2.742, 9.416, 17.198], [9.33, 7.956, 19.437], [8.222, 3.5, 15.705], [8.491, 0.288, 13.136], [6.084, 1.795, 15.27], [3.707, 9.48, 12.609], [0.312, 8.956, 11.072], [8.367, 4.657, 12.5], [1.38, 1.713, 14.225], [4.608, 2.992, 15.806], [0.944, 8.108, 15.325], [1.055, 7.064, 18.426], [4.478, 8.602, 18.332], [7.52, 9.394, 13.825], [2.643, 0.3, 13.166], [9.439, 5.756, 16.867]]}, "notes_on_the_results": {"known_limit": "Where our DFT code holds a lanthanide's 4f shell in the core, it uses pslibrary's PAW files with an added f projector. That projector was set by agreement with VASP, so a repeat in VASP isn't wholly independent. "}, "run_times": ["melt and quench of 2 cells with the learned potential PET-MAD, 64 runs (180 atoms): 2,581 to 5,042 s each on 4 vCPUs (AMD EPYC, Intel Xeon).", "r²SCAN relaxation in our DFT code, 128 runs (180 atoms): 157 to 736 s each on 16 vCPUs (AMD EPYC, Intel Xeon).", "HSE06 single point in our DFT code, 4 runs (180 atoms): 952 to 1,019 s each on 16 vCPUs (AMD EPYC)."]}